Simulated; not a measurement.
{"formula": "Sn2MoO6", "space_group": "P321", "property": "electric field gradients and quadrupole couplings", "method": {"name": "r²SCAN+U (U = 2.7 eV on Mo)", "program": "dft", "known_error": "In our tests on 74 crystals, none a known magnet or with a U, 83 quadrupole couplings lay typically 10% from the measured ones, but small ones can be far off, and in four salts with nearly degenerate d orbitals Fe's Mössbauer splittings were mostly 1.6 to 3 times too large."}, "notes": ["The gradients are for atoms at rest. Vzz is the tensor's principal value of largest size. A coupling is the size of eQVzz/h, for the isotope's tabulated quadrupole moment Q (Stone, IAEA, INDC(NDS)-0833, 2021). A site's number counts its element's sites in the structure's order.", "Spin–orbit coupling is left out, which can move the gradients at and beside Sn. In our tests it moved some heavy elements' by next to nothing, and Bi's in Bi₂Se₃ by over half.", "The gradients are those of the magnetic state, whose order, uneven filling of the orbitals or slight distortion can give a site a gradient or an asymmetry that the structure's symmetry forbids. Where it makes a site's atoms differ, the largest is given. An NQR line leaves out the hyperfine field of that order, which would split it.", "The remaining notes are on the crystal's structure and ground state.", "The gap in r²SCAN+U may be too narrow, but a U on Mo or W can also open a gap in a crystal that is really a metal.", "r²SCAN+U can choose the wrong magnetic order, or give one to a crystal that really has none."], "caution": "Some of these results are doubtful; see the notes after them.", "values": {"sites": {"Sn1": {"Vzz_1e21_V_per_m2": 1.87, "asymmetry": 0.13}, "Sn2": {"Vzz_1e21_V_per_m2": -3.44, "asymmetry": 0.12}, "Mo1": {"Vzz_1e21_V_per_m2": 20.7, "asymmetry": 0.0, "isotope": "95Mo", "quadrupole_coupling_size_MHz": 11.0, "highest_NQR_line_MHz": 3.3}, "Mo2": {"Vzz_1e21_V_per_m2": 19.6, "asymmetry": 0.0, "isotope": "95Mo", "quadrupole_coupling_size_MHz": 10.5, "highest_NQR_line_MHz": 3.14}, "O1": {"Vzz_1e21_V_per_m2": -8.45, "asymmetry": 0.72, "Vzz_axis": "at 80° to its shortest bond (to Mo)", "isotope": "17O", "quadrupole_coupling_size_MHz": 5.23, "highest_NQR_line_MHz": 1.45}, "O2": {"Vzz_1e21_V_per_m2": -8.67, "asymmetry": 0.82, "Vzz_axis": "at 78° to its shortest bond (to Mo)", "isotope": "17O", "quadrupole_coupling_size_MHz": 5.36, "highest_NQR_line_MHz": 1.46}, "O3": {"Vzz_1e21_V_per_m2": -8.69, "asymmetry": 0.71, "Vzz_axis": "at 80° to its shortest bond (to Mo)", "isotope": "17O", "quadrupole_coupling_size_MHz": 5.38, "highest_NQR_line_MHz": 1.49}}}, "structure": {"cell": {"a": 8.951, "c": 4.589}, "sites": [["Sn", "3e", 0.3575, 0, 0], ["Sn", "3f", 0.6921, 0, 0.5], ["Mo", "1a", 0, 0, 0], ["Mo", "2d", "1/3", "2/3", 0.496], ["O", "6g", 0.0998, 0.2216, 0.2317], ["O", "6g", 0.1127, 0.5729, 0.2588], ["O", "6g", 0.2173, 0.4452, 0.7332]], "relaxed_in": "r²SCAN+U (U = 2.7 eV on Mo)", "starting_structure": "a calculated one from the Alexandria database"}, "ground_state": {"method": "r²SCAN+U", "program": "dft", "energy_above_hull_meV_per_atom": 88, "magnetic_order": "antiferromagnetic"}, "notes_on_the_results": {"notes": ["By Löwdin's projections, O1's p orbital along the axis of Vzz holds 1.82 electrons, and the two across it 1.62 each on average; O2's p orbital along the axis of Vzz holds 1.82 electrons, and the two across it 1.62 each on average; O3's p orbital along the axis of Vzz holds 1.82 electrons, and the two across it 1.62 each on average. These counts move charge from anions to cations, so they compare only between sites with like neighbours, and to about 0.03 electron. In our tests such counts followed large changes of a gradient, but not always those of about 10%.", "Where the asymmetry is near 1, Vzz's sign and axis say little.", "The remaining notes are on the crystal's structure and ground state.", "Another structure of this formula, one from Alexandria in space group P4_2/mnm, lies 71 meV per atom below the crystal.", "The electrons with a U may settle in several states, and this is the lowest that a search found in this cell."]}, "run_times": {"this_property": ["r²SCAN+U single point with electric field gradients (54 atoms, 72 k-points, spin-polarised): 64 s on 16 vCPUs (AMD EPYC).", "r²SCAN+U single point (54 atoms, 72 k-points, spin-polarised): 85 s on 16 vCPUs (AMD EPYC).", "Together these used 40 vCPU-minutes."]}}